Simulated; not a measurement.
{"formula": "Ca2MnCl6", "space_group": "Pnnm", "property": "a calculation that gave no result", "of": {"calculation": "magnetocrystalline anisotropy", "settings": {"functional": "r2SCAN", "self-consistent": false}}, "method": {"name": "magnetocrystalline anisotropy, for the crystal as relaxed in r²SCAN+U+rVV10 (U = 1.7 eV on Mn)", "program": "dft"}, "notes": ["The remaining notes are on the crystal's structure and ground state.", "In our tests on five chlorides and bromides, the gap in r²SCAN with a U was up to 1.5 eV too narrow.", "r²SCAN+U+rVV10 can choose the wrong magnetic order, or give one to a crystal that really has none."], "caution": "The crystal's structure or ground state is in some doubt; see the notes after the results.", "structure": {"cell": {"a": 6.133, "b": 6.725, "c": 11.442}, "sites": [["Ca", "4e", 0, 0, 0.1781], ["Mn", "2c", 0, 0.5, 0], ["Cl", "4g", 0.2253, 0.1837, 0], ["Cl", "8h", 0.2383, 0.661, 0.1566]], "relaxed_in": "r²SCAN+U+rVV10 (U = 1.7 eV on Mn)", "starting_structure": "a guess, made by putting other elements into another crystal's structure, and relaxing or resizing it with learned potentials"}, "ground_state": {"method": "r²SCAN+U+rVV10", "program": "dft", "energy_above_hull_meV_per_atom": 16, "magnetic_order": "ferromagnetic", "kind_of_order_is_decided_in_this_method": false}, "notes_on_the_results": {"notes": ["The anisotropy is not settled, since second variation comes out unstable, and self-consistent runs alone aren't made for an order of so low a symmetry. The finest k-mesh has 24 points, with a smearing of 0.05 eV. An unstable response may be the method's fault, or the calculated collinear order may be no minimum.", "The remaining notes are on the crystal's structure and ground state.", "The crystal's relaxation began in space group P2_1/c with 18 atoms in the primitive cell, and ended within 0.03 Å of the higher symmetry of space group Pnnm.", "The magnetic order is undecided, since the lowest states are too close to rank with confidence.", "The gap depends on the order: in r²SCAN+U+rVV10 and on the same k-points, another state, with opposed spins and no net moment, has a gap that is 0.10 eV wider."]}, "run_times": {"this_calculation": ["r²SCAN single point with force-theorem magnetic anisotropy, stopped by an error, 3 runs (18 atoms, 24 k-points, spin-polarised): 28 to 91 s each on 16 vCPUs, summing to 3.3 min.", "r²SCAN single point (18 atoms, 24 k-points, spin-polarised): 92 s on 4 vCPUs (Intel Xeon).", "pymatgen, Ewald sums of magnetic dipoles: 1 s on 4 vCPUs (AMD EPYC).", "Together these used 60 vCPU-minutes."]}}